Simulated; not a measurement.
{"formula": "NaCrP2O7", "space_group": "P2_1/c", "property": "Bader charges", "method": {"name": "r²SCAN+U (U = 1 eV on Cr), with Bader's analysis of the density", "program": "our DFT code", "known_error": "In our tests on over 100 crystals, our DFT code's and VASP's mean charges of an element differed by 0.01 e in the median, and by about 0.3 e at most, in perchlorates, where our DFT code's match a calculation with all the electrons."}, "notes": ["Sites are numbered by element in the order of the structure's list, and are given only where an element's atoms differ by 0.05 e or more.", "A Bader charge is not an oxidation state: in a salt it's usually smaller, and in an alloy it also counts how the atoms share the space.", "Our own script averages the atoms' charges, and gives any maximum of the density on a bond between two like atoms of a non-metal or metalloid to those atoms.", "The remaining notes are on the crystal's structure and ground state.", "In our tests on oxides, the gap in r²SCAN with a U missed measured ones by 0.5 eV on average, and was about as often too wide as too narrow.", "r²SCAN+U can choose the wrong magnetic order, or give one to a crystal that really has none."], "caution": "The crystal's structure or ground state is in some doubt; see the notes after the results.", "values": {"mean_charges_e": {"Na": 0.91, "Cr": 2.02, "P": 3.89, "O": -1.53}, "charges_of_unlike_sites_e": {"O1": -1.52, "O2": -1.52, "O3": -1.51, "O4": -1.5, "O5": -1.51, "O6": -1.62, "O7": -1.52}, "mean_basin_volumes_Å3": {"Na": 8.8, "Cr": 7.6, "P": 2.8, "O": 14.8}}, "structure": {"cell": {"a": 7.301, "b": 7.819, "c": 9.499, "beta": 111.74}, "sites": [["Na", "4e", 0.2095, 0.0223, 0.2063], ["Cr", "4e", 0.2412, 0.007, 0.7526], ["P", "4e", 0.1725, 0.7109, 0.9558], ["P", "4e", 0.4253, 0.2457, 0.0444], ["O", "4e", 0.0321, 0.5847, 0.8499], ["O", "4e", 0.1379, 0.6038, 0.4007], ["O", "4e", 0.191, 0.7029, 0.1202], ["O", "4e", 0.3087, 0.2156, 0.8772], ["O", "4e", 0.3145, 0.1334, 0.6064], ["O", "4e", 0.3772, 0.6525, 0.9414], ["O", "4e", 0.4877, 0.0823, 0.1378]], "relaxed_in": "r²SCAN+U (U = 1 eV on Cr)", "starting_structure": "a calculated one from the Materials Project"}, "ground_state": {"method": "r²SCAN+U", "program": "our DFT code", "energy_above_hull_meV_per_atom": 0, "magnetic_order": "antiferromagnetic", "kind_of_order_is_decided_in_this_method": false}, "notes_on_the_results": {"notes": ["The remaining notes are on the crystal's structure and ground state.", "The magnetic order is undecided, since the lowest states are too close to rank with confidence.", "The gap depends on the order: in r²SCAN+U and on the same k-points, another state, with a net moment of 1.5 μB per formula unit, has a gap that is 0.33 eV narrower."]}, "run_times": {"this_property": ["Our DFT code, r²SCAN+U single point with Bader charges (44 atoms, 80 k-points, spin-polarised): 2.2 min on 16 vCPUs (AMD EPYC)."]}}